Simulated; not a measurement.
{"formula": "Bi2ZnTiO6", "space_group": "Cm", "property": "relaxed structure and formation energy", "method": {"name": "r²SCAN+rVV10", "program": "our DFT code", "known_error": "On layered crystals in our tests, it missed measured formation enthalpies by 0.08 eV per atom and volumes by 1.9% on average. Its competing phases and elements may have used any of our builds. Put on one zero, their energies agreed within 0.13 meV per atom in nine of ten, but about one magnetic run in fifty ended in another state."}, "notes": ["A learned potential took the relaxation's first steps, and DFT finished it. No distortion of lower symmetry was looked for, except any that an order of spins or orbitals brings, so the crystal may be unstable against one.", "The values with spin–orbit coupling rest on a further run, with no atom moved. All the others leave it out. In our tests on four compounds of Pb, formation energies lay 0.12 eV per atom below measured enthalpies on average without the coupling, and 0.03 below with it.", "The hull is built from a list of measured and predicted phases of these elements, in the same method. Most of those were relaxed by a learned potential and then loosely by DFT, which in a few left the potential's cell as it was.", "In our tests the cohesive energies of 22 transition metals missed by 0.4 eV per atom on average, and a compound carries its elements' errors in proportion.", "Without spin–orbit coupling, which lowers free atoms of Tl, Pb, Bi and Po, the cohesive energy is too high.", "A label such as Bi1 counts that element's sites, in the structure's order.", "The relaxed crystal is itself among the listed phases, one from the Materials Project.", "The gap in r²SCAN+rVV10 is typically 20 to 30% too narrow, by our tests.", "With spin–orbit coupling a gap in r²SCAN+rVV10 is usually too narrow, so it needn't be nearer the real one than the gap without."], "structure": {"cell": {"a": 5.399, "b": 5.348, "c": 9.383, "beta": 90.9}, "sites": [["Bi", "2a", 0, 0, 0], ["Bi", "2a", 0.0687, 0, 0.534], ["Zn", "2a", 0.4973, 0, 0.7973], ["Ti", "2a", 0.4981, 0, 0.3105], ["O", "2a", 0.4569, 0, 0.5896], ["O", "2a", 0.4983, 0, 0.1291], ["O", "4b", 0.229, 0.2408, 0.3674], ["O", "4b", 0.2452, 0.2496, 0.8741]], "relaxed_in": "r²SCAN+rVV10", "before_relaxation": {"source": "a calculated one from the Materials Project", "space_group": "Cm", "cell": {"a": 5.446, "b": 5.387, "c": 9.962, "beta": 91.99}, "sites": [["Bi", "2a", 0, 0, 0], ["Bi", "2a", 0.0688, 0, 0.5313], ["Zn", "2a", 0.4886, 0, 0.8003], ["Ti", "2a", 0.4977, 0, 0.315], ["O", "2a", 0.4534, 0, 0.6013], ["O", "2a", 0.4958, 0, 0.1434], ["O", "4b", 0.2319, 0.2419, 0.3739], ["O", "4b", 0.2407, 0.2498, 0.8807]]}}, "values": {"formation_energy_eV_per_atom": -2.012, "energy_above_hull_meV_per_atom": 41, "cohesive_energy_eV_per_atom": 4.89, "band_gap_eV": 1.54, "gap_is_direct": false, "least_direct_gap_eV": 2.37, "density_g_per_cm3": 7.69, "volume_Å3_per_atom": 13.54, "magnetic_order": "none", "formation_energy_with_spin_orbit_eV_per_atom": -1.927, "band_gap_with_spin_orbit_eV": 1.35, "least_direct_gap_with_spin_orbit_eV": 2.29, "dimensions_of_bonding": 3, "is_polar": true, "nearest_neighbours_Å": {"Ti–O": 1.7, "Zn–O": 1.96, "Bi–O": 2.15}, "neighbours": {"Bi1": "8 O (4 at 2.23 to 2.24 and 4 at 2.93 to 2.98 Å)", "Bi2": "7 O (3 at 2.15 to 2.21 and 4 at 2.76 to 2.79 Å) [distorted BiO₃ trigonal pyramid]", "Zn": "5 O (1 at 1.96, 2 at 2.02 and 2 at 2.05 Å) [ZnO₅ square pyramid]", "Ti": "5 O (1 at 1.70, 2 at 1.93 and 2 at 2.02 Å) [TiO₅ square pyramid; 1 more O at 2.63 Å]", "O1": "1 Zn at 1.96 Å and 3 Bi (1 at 2.15 and 2 at 2.79 Å)", "O2": "1 Ti at 1.70 Å and 4 Bi (1 at 2.93, 2 at 2.94 and 1 at 2.98 Å)", "O3": "2 Ti at 1.93 and 2.02 Å and 2 Bi at 2.21 and 2.76 Å", "O4": "2 Zn at 2.02 and 2.05 Å and 2 Bi at 2.23 and 2.24 Å"}, "shortest_distances_of_other_pairs_Å": {"Bi–Ti": 3.15, "Bi–Zn": 3.28, "Bi–Bi": 3.8, "Zn–Zn": 3.8, "Ti–Ti": 3.8}, "lowest_mixture_of_other_formulas": [{"formula": "Bi4Ti3O12", "space_group": "Aea2", "share_of_atoms": 0.594, "formation_energy_eV_per_atom": -2.36, "structure_is_from": "the Materials Project"}, {"formula": "Bi12TiO20", "space_group": "I23", "share_of_atoms": 0.206, "formation_energy_eV_per_atom": -1.546, "structure_is_from": "the Materials Project"}, {"formula": "ZnO", "space_group": "P6_3mc", "share_of_atoms": 0.2, "formation_energy_eV_per_atom": -1.665, "structure_is_from": "the Materials Project"}], "energy_above_that_mixture_meV_per_atom": 41}, "notes_on_the_results": {"notes": ["Through its 8 O, Bi1 shares faces with 4 Bi, edges with 4 Zn, and corners with 4 Bi and 4 Ti. Through its 7 O, Bi2 shares edges with 4 Bi and 4 Ti, and corners with 2 Bi and 3 Zn. Through its 5 O, Zn shares edges with 4 Bi, and corners with 3 Bi and 4 Zn (Zn–O–Zn 138°). Through its 5 O, Ti shares edges with 4 Bi, and corners with 4 Bi and 4 Ti (Ti–O–Ti 148°).", "The strongest bonds, judged by their lengths, form layers, but the longer bonds between those, of which the shortest is Bi–O at 2.93 Å, add up to enough for the network to count as three-dimensional. They wouldn't if all were about 0.1 Å longer, so calling it three-dimensional says little about how firmly the layers hold.", "The formation energy is relative to rhombohedral Bi, hcp Zn, ω-Ti (lower in r²SCAN+rVV10 than its usual form) and O₂ molecules.", "Only estimates put some other structures of this formula higher, so one may still be lower. They rest partly on a stored DFT result in VASP's r²SCAN+rVV10, shifted by a fit to the scale of our DFT code's r²SCAN+rVV10, and partly on structures that a learned potential relaxed, and DFT didn't. The nearest are in space groups I4mm, P4mm and Amm2, and are estimated to lie about 5, 15 and 25 meV per atom higher.", "No moments survive from a start with parallel spins.", "The band gap is indirect, from the zone-boundary point k = (1, 0, 0) to Γ. The least direct gap lies at the zone-boundary point k = (1, 0, 0). Here k is in the reciprocal axes of the conventional cell."]}, "run_times": {"relaxation_and_ground_state": ["Our DFT code, r²SCAN+rVV10 single point, 2 runs (10 atoms): 7 s (48 k-points) and 19 s (72 k-points, spin-polarised) on 4 vCPUs (Intel Xeon).", "Our DFT code, r²SCAN+rVV10 relaxation, 2 runs (10 atoms): 9 s (288 k-points, 2 steps) and 10 s (72 k-points, 8 steps) on 16 vCPUs.", "Our DFT code, r²SCAN+rVV10 single point with band energies, 2 runs (10 atoms, 72 k-points): 15 s (bands at 11 k-points) and 23 s (bands at 133 k-points) on 4 vCPUs (Intel Xeon).", "Our DFT code, r²SCAN+rVV10+SOC single point with band energies, 2 runs (10 atoms, 48 k-points): 25 s (bands at 12 k-points) and 91 s (with a search for the band edges over many further k-points) on 4 vCPUs.", "Together these used 17 vCPU-minutes."]}}